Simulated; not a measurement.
{"formula": "ScPuI6", "space_group": "C2/m", "property": "magnetic ground state among collinear orders", "method": {"name": "r²SCAN+rVV10", "program": "dft", "known_error": "On compounds of Ce, Yb and the actinides in our tests, it told rightly whether a magnet has a net moment or is an antiferromagnet in 29 of 41, and gave moments to 30 of 43 that have no magnetic order."}, "notes": ["The moments are spins alone, and a site's is that within a sphere whose radius is about 0.4 of its atom's shortest bond.", "The values with spin–orbit coupling rest on a further run, with no atom moved and the spins started along c. All the others leave it out. A small change in an actinide's spin doesn't show that the coupling matters little.", "A partly filled 5f shell has several states in r²SCAN, and a calculation can end in one that is up to 0.1 eV per atom above the lowest, with another gap and another ranking of the magnetic orders.", "The moments on plutonium are the spins alone, without the orbital moment, which opposes the spin and is usually as large or larger. The real moments on plutonium, and their order, may be quite different, or they may vanish. With five 5f electrons plutonium's real moment is about 1 μB at most, and with six it is zero, so a larger spin here doesn't mean a larger real moment.", "r²SCAN puts the filled 5f levels of plutonium too high and the empty ones too low, so the real gap may be much wider than r²SCAN's, as it was by 1.5 to 2 eV in our tests of three dioxides.", "With spin–orbit coupling a gap in r²SCAN+rVV10 is usually too narrow, so it needn't be nearer the real one than the gap without."], "caution": "Some of these results are doubtful; see the notes after them.", "structure": {"cell": {"a": 7.275, "b": 12.565, "c": 7.448, "beta": 90.39}, "sites": [["Sc", "2a", 0, 0, 0], ["Pu", "2c", 0, 0, 0.5], ["I", "4i", 0.3218, 0, 0.7718], ["I", "8j", 0.1629, 0.161, 0.23]], "relaxed_in": "r²SCAN+rVV10", "starting_structure": "a calculated one from the Alexandria database"}, "values": {"magnetic_order": "antiferromagnetic", "kind_of_order_is_decided_in_this_method": false, "net_moment_μB_per_formula_unit": 0.0, "site_moments_μB": {"Pu": [4.92, -4.92]}, "with_spin_orbit": {"sizes_of_spin_moments_μB": {"Pu": 4.74}}, "without_it_on_the_same_k_points": {"sizes_of_spin_moments_μB": {"Pu": 4.92}}, "list_of_orders": [{"order": "the ground state's order (spins opposed in half of the Pu–Pu pairs at 7.26 Å, all at 7.28 Å and none at 7.45 Å)", "energy_meV_per_magnetic_atom": -0.4}, {"order": "spins opposed in 1/4 of the Pu–Pu pairs at 7.26 Å, half at 7.28 Å and none at 7.45 Å", "energy_meV_per_magnetic_atom": -0.3}, {"order": "spins opposed in half of the Pu–Pu pairs at 7.26 Å, all at 7.28 Å and half at 7.45 Å", "energy_meV_per_magnetic_atom": -0.2}, {"order": "spins opposed in none of the Pu–Pu pairs at 7.26 Å, none at 7.28 Å and half at 7.45 Å", "energy_meV_per_magnetic_atom": -0.2}, {"order": "parallel spins", "energy_meV_per_magnetic_atom": 0}, {"order": "spins opposed in all of the Pu–Pu pairs at 7.26 Å, none at 7.28 Å and all at 7.45 Å", "energy_meV_per_magnetic_atom": 0.3}]}, "ground_state": {"method": "r²SCAN+rVV10", "program": "dft", "energy_above_hull_meV_per_atom": 48}, "notes_on_the_results": {"notes": ["By their coarse meshes of k-points, the list's energies can be several meV off.", "The lowest orders that were compared lie within 1 meV per magnetic atom of each other, so in this method the crystal would order only below about 10 K, if at all, unless other pairs of spins couple more strongly.", "The crystal's structure is within 0.1 Å of space group P-31m.", "The magnetic order is undecided, since the lowest states are too close to rank with confidence. One of them has a net moment of 5.0 μB per formula unit, and the values are for another. Spins are opposed in half of the Pu–Pu pairs at 7.26 Å and in all at 7.27 Å. The spins form alternating (110) layers, 6.3 Å apart. With its spins parallel, the net moment is 5.00 μB per formula unit, which counts the spin outside the spheres too.", "This is the lowest state found from 14 collinear starts. The list's distances and energies, per Pu, are from rougher runs with fewer k-points, on the structure relaxed from parallel spins. With the two compared states relaxed and with the full k-points, this state lies 0.4 meV per Pu below parallel spins. The list leaves out further states, from 0.0 up.", "A run with spin–orbit coupling can settle in several states, so it was started both afresh and from the saved density of a run without the coupling. The start from the density gives the values with the coupling, since it ended 590 meV per Pu atom below the fresh start, which had a gap of 0.31 eV. These starts can't rule out a still lower state. Each run that read the density was on the DFT code, and its time includes a repeat of the run that saved it."]}}